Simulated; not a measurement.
{"formula": "CaMgRh4", "space_group": "F-43m", "property": "electric field gradients and quadrupole couplings", "method": {"name": "r²SCAN", "program": "dft", "known_error": "In our tests on 74 crystals, 83 quadrupole couplings of various elements lay typically 10% from the measured ones, and within 25% four times in five, though small ones can be far off."}, "notes": ["The gradients are for atoms at rest. Vzz is the tensor's principal value of largest size."], "structure": {"cell": {"a": 7.375}, "sites": [["Ca", "4a", 0, 0, 0], ["Mg", "4c", 0.25, 0.25, 0.25], ["Rh", "16e", 0.6247, 0.6247, 0.6247]], "relaxed_in": "r²SCAN", "starting_structure": "a calculated one from the Alexandria database"}, "values": {"sites": {"Ca": {"Vzz_1e21_V_per_m2": 0.0}, "Mg": {"Vzz_1e21_V_per_m2": 0.0}, "Rh": {"Vzz_1e21_V_per_m2": 1.69, "asymmetry": 0.0, "Vzz_axis": "along ⟨111⟩"}}}, "ground_state": {"method": "r²SCAN", "program": "dft", "energy_above_hull_meV_per_atom": 52, "magnetic_order": "none"}, "notes_on_the_results": {"notes": ["Among the atoms of Rh, Vzz lies along 4 different directions.", "By Löwdin's projections, Rh's d orbitals hold 8.38 electrons, and dxy + dx²−y² − (dxz + dyz)/2 − dz² is +0.34, with z along the axis of Vzz. These counts move charge from anions to cations, so they compare only between sites with like neighbours, and to about 0.03 electron. A positive imbalance makes Vzz more positive, but uneven p orbitals, which aren't counted, often outweigh it."]}, "run_times": {"this_property": ["r²SCAN single point with electric field gradients, 2 runs (6 atoms): 11 s (12×12×12 k-mesh) and 27 s (16×16×16 k-mesh) on 4 vCPUs (AMD EPYC).", "r²SCAN single point (6 atoms, 1,024 k-points): 14 s on 4 vCPUs (AMD EPYC).", "Together these used 3.5 vCPU-minutes."]}}